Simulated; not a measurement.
{"formula": "Sc2Pd3Ga5", "space_group": "Cmc2_1", "property": "electric field gradients and quadrupole couplings", "method": {"name": "r²SCAN", "program": "our DFT code", "known_error": "In our tests on 74 crystals, 83 quadrupole couplings of various elements lay typically 10% from the measured ones, and within 25% four times in five, though small ones can be far off."}, "notes": ["The gradients are for atoms at rest. Vzz is the tensor's principal value of largest size. A coupling is the size of eQVzz/h, for the isotope's tabulated quadrupole moment Q (Stone, IAEA, INDC(NDS)-0833, 2021). A site's number counts its element's sites in the structure's order."], "caution": "Some of these results are doubtful; see the notes after them.", "structure": {"cell": {"a": 4.258, "b": 24.359, "c": 6.458}, "sites": [["Sc", "4a", 0, 0.0145, 0], ["Sc", "4a", 0, 0.3262, 0.017], ["Pd", "4a", 0, 0.1039, 0.7273], ["Pd", "4a", 0, 0.2758, 0.5288], ["Pd", "4a", 0, 0.4475, 0.786], ["Ga", "4a", 0, 0.1044, 0.3288], ["Ga", "4a", 0, 0.2051, 0.8169], ["Ga", "4a", 0, 0.2084, 0.234], ["Ga", "4a", 0, 0.3785, 0.4838], ["Ga", "4a", 0, 0.452, 0.186]], "relaxed_in": "r²SCAN", "starting_structure": "a calculated one from the Alexandria database"}, "values": {"sites": {"Sc1": {"Vzz_1e21_V_per_m2": -1.84, "asymmetry": 0.42, "isotope": "45Sc", "quadrupole_coupling_size_MHz": 9.78, "highest_NQR_line_MHz": 2.06}, "Sc2": {"Vzz_1e21_V_per_m2": 1.53, "asymmetry": 0.83, "isotope": "45Sc", "quadrupole_coupling_size_MHz": 8.12, "highest_NQR_line_MHz": 1.61}, "Pd1": {"Vzz_1e21_V_per_m2": 8.8, "asymmetry": 0.07, "isotope": "105Pd", "quadrupole_coupling_size_MHz": 140, "highest_NQR_line_MHz": 42.1}, "Pd2": {"Vzz_1e21_V_per_m2": 1.29, "asymmetry": 0.75, "isotope": "105Pd", "quadrupole_coupling_size_MHz": 20.6, "highest_NQR_line_MHz": 5.69}, "Pd3": {"Vzz_1e21_V_per_m2": 7.52, "asymmetry": 0.08, "isotope": "105Pd", "quadrupole_coupling_size_MHz": 120, "highest_NQR_line_MHz": 35.9}, "Ga1": {"Vzz_1e21_V_per_m2": 9.16, "asymmetry": 0.08, "Vzz_axis": "at 88° to its shortest bond (to Pd)", "isotope": "69Ga", "quadrupole_coupling_size_MHz": 37.9, "highest_NQR_line_MHz": 19.0}, "Ga2": {"Vzz_1e21_V_per_m2": -2.78, "asymmetry": 0.52, "Vzz_axis": "at 40° to its shortest bond (to Pd)", "isotope": "69Ga", "quadrupole_coupling_size_MHz": 11.5, "highest_NQR_line_MHz": 6.01}, "Ga3": {"Vzz_1e21_V_per_m2": 2.95, "asymmetry": 0.12, "Vzz_axis": "at 26° to its shortest bond (to Pd)", "isotope": "69Ga", "quadrupole_coupling_size_MHz": 12.2, "highest_NQR_line_MHz": 6.12}, "Ga4": {"Vzz_1e21_V_per_m2": -5.41, "asymmetry": 0.83, "Vzz_axis": "at 17° to its shortest bond (to Pd)", "isotope": "69Ga", "quadrupole_coupling_size_MHz": 22.4, "highest_NQR_line_MHz": 12.4}, "Ga5": {"Vzz_1e21_V_per_m2": 6.95, "asymmetry": 0.52, "Vzz_axis": "along c (towards a neighbouring Pd)", "isotope": "69Ga", "quadrupole_coupling_size_MHz": 28.7, "highest_NQR_line_MHz": 15.0}}}, "ground_state": {"method": "r²SCAN", "program": "our DFT code", "energy_above_hull_meV_per_atom": 45, "magnetic_order": "none"}, "notes_on_the_results": {"notes": ["By Löwdin's projections, Ga1's p orbital along the axis of Vzz holds 0.63 electrons, and the two across it 0.85 each on average; Ga4's p orbital along the axis of Vzz holds 0.79 electrons, and the two across it 0.68 each on average; Ga5's p orbital along the axis of Vzz holds 0.74 electrons, and the two across it 0.90 each on average. These counts move charge from anions to cations, so they compare only between sites with like neighbours, and to about 0.03 electron. In our tests such counts followed large changes of a gradient, but not always those of about 10%.", "The gradient at Pd1, Pd2 and Pd3 is what is left of large parts that cancel. In our repeats of gradients over 0.3 × 10²¹ V/m² that passed our other checks, our DFT code's and VASP's sizes differed by over a quarter at 3 of 36 sites of Pd and 12 of 55 of Pt.", "At Sc1, Sc2, Pd1, Pd2 and Pd3, a coarser mesh of k-points may change the gradient by up to a quarter, or by 0.04 × 10²¹ V/m² where it is small.", "Where the asymmetry is near 1, Vzz's sign and axis say little."]}, "run_times": {"this_property": ["Our DFT code, r²SCAN single point with electric field gradients, 2 runs (20 atoms): 37 s (336 k-points) and 73 s (560 k-points) on 16 vCPUs (Intel Xeon).", "Our DFT code, r²SCAN single point (20 atoms, 336 k-points): 41 s on 16 vCPUs (AMD EPYC).", "Together these used 40 vCPU-minutes."]}}